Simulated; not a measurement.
{"formula": "Cu5MgCl12", "space_group": "C2/m", "property": "magnetic ground state among collinear orders", "method": {"name": "r²SCAN+U+rVV10 (U = 3 eV on Cu)", "program": "dft", "known_error": "It can choose the wrong order, or give one to a crystal that really has none, and on three antiferromagnets of divalent Cu in our tests, r²SCAN with a U made the strongest coupling 1.3 to 1.9 times the measured one. Its competing phases and elements may have used any of our builds. Put on one zero, their energies agreed within 0.13 meV per atom in nine of ten, but about one magnetic run in fifty ended in another state."}, "notes": ["The moments are spins alone, and a site's is that within a sphere whose radius is about 0.4 of its atom's shortest bond.", "A label such as Cu1 counts that element's sites, in the structure's order.", "In our tests on five chlorides and bromides, the gap in r²SCAN with a U was up to 1.5 eV too narrow."], "caution": "Some of these results are doubtful; see the notes after them.", "structure": {"cell": {"a": 6.601, "b": 10.027, "c": 11.81, "beta": 102.93}, "sites": [["Cu", "2a", 0, 0, 0], ["Cu", "4g", 0, 0.3329, 0], ["Cu", "4h", 0, 0.1678, 0.5], ["Mg", "2d", 0, 0.5, 0.5], ["Cl", "4i", 0.1009, 0, 0.3897], ["Cl", "4i", 0.3338, 0, 0.8815], ["Cl", "8j", 0.0816, 0.3249, 0.3774], ["Cl", "8j", 0.1678, 0.1666, 0.1174]], "relaxed_in": "r²SCAN+U+rVV10 (U = 3 eV on Cu)", "starting_structure": "a calculated one from the Alexandria database"}, "values": {"magnetic_order": "antiferromagnetic", "kind_of_order_is_decided_in_this_method": true, "net_moment_μB_per_formula_unit": 0.0, "site_moments_μB": {"Cu1": [0.58, -0.58], "Cu2": [0.59, -0.59], "Cu3": [0.59, -0.59], "Cl1": [0.15, -0.15], "Cl3": [0.09, -0.09], "Cl4": [0.16, -0.16]}, "list_of_orders": [{"order": "the ground state's order (spins opposed in none of the Cu1–Cu2 pairs at 3.35 Å, all of the Cu2–Cu2 pairs at 3.35 Å, none of the Cu3–Cu3 pairs at 3.37 Å, half of the Cu2–Cu3 pairs at 6.08 Å and none at 6.13 Å)", "energy_meV_per_magnetic_atom": -4.3}, {"order": "spins opposed in none of the Cu1–Cu2 pairs at 3.35 Å, all of the Cu2–Cu2 pairs at 3.35 Å, none of the Cu3–Cu3 pairs at 3.37 Å, half of the Cu2–Cu3 pairs at 6.08 Å and all at 6.13 Å", "energy_meV_per_magnetic_atom": -4.0}, {"order": "spins opposed in none of the Cu1–Cu2 pairs at 3.35 Å, all of the Cu2–Cu2 pairs at 3.35 Å, all of the Cu3–Cu3 pairs at 3.37 Å, all of the Cu2–Cu3 pairs at 6.08 Å and half at 6.13 Å", "energy_meV_per_magnetic_atom": -1.6}, {"order": "parallel spins", "energy_meV_per_magnetic_atom": 0}, {"order": "spins opposed in all of the Cu1–Cu2 pairs at 3.35 Å, none of the Cu2–Cu2 pairs at 3.35 Å, none of the Cu3–Cu3 pairs at 3.37 Å, all of the Cu2–Cu3 pairs at 6.08 Å and all at 6.13 Å", "energy_meV_per_magnetic_atom": 1.1}]}, "ground_state": {"method": "r²SCAN+U+rVV10", "program": "dft", "energy_above_hull_meV_per_atom": 13}, "notes_on_the_results": {"notes": ["By their coarse meshes of k-points, the list's energies can be several meV off.", "Spins are opposed in all of the Cu2–Cu2 pairs at 3.35 Å and in none of the Cu3–Cu3 pairs at 3.37 Å.", "This is the lowest state found from 34 collinear starts. The list's distances and energies, per Cu, are from rougher runs with fewer k-points, on the structure relaxed from parallel spins. With the two compared states relaxed and with the full k-points, this state lies 3.6 meV per Cu below parallel spins. The list leaves out further states, from −1.4 up.", "The electrons with a U may settle in several states, and this is the lowest that a search found in this cell."]}}